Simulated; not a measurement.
{"formula": "ZrPd2Cd", "space_group": "Fm-3m", "property": "plasma frequency and Fermi velocity", "method": {"name": "r²SCAN", "program": "The DFT code and BoltzTraP2 26.3.1", "known_error": "In our tests on 28 metals, its plasma frequencies missed the measured ones by 13% in the median and were mostly too high, most of all in the magnets Fe and FeSn, at 1.7 and 2.6 times the measured."}, "notes": ["BoltzTraP2 interpolated the bands from 256 irreducible k-points. The sums over the Fermi surface are at 300 K, without spin–orbit coupling. The plasma frequency is Drude's, unscreened. All electrons are taken to have one mean free path λ, which isn't calculated. Correlations that make electrons heavier are left out."], "values": {"plasma_frequency_eV": 5.2, "rms_fermi_velocity_1e5_m_per_s": 5.43, "resistivity_times_mean_free_path_1e-16_ohm_m2": 10.2}, "structure": {"cell": {"a": 6.553}, "sites": [["Zr", "4a", 0, 0, 0], ["Pd", "8c", 0.25, 0.25, 0.25], ["Cd", "4b", 0.5, 0.5, 0.5]], "relaxed_in": "r²SCAN", "starting_structure": "a calculated one from the Open Quantum Materials Database"}, "ground_state": {"method": "r²SCAN", "program": "dft", "energy_above_hull_meV_per_atom": 3, "magnetic_order": "none"}, "notes_on_the_results": {"notes": ["On their own k-mesh, these sums have 0.62 states per eV and atom at the Fermi level."]}, "run_times": {"this_property": ["r²SCAN single point with band energies, 5 runs (4 atoms, 9×9×9 k-mesh): from 8 s (bands at 45 k-points) to 14 s (bands at 320 k-points) on 4 vCPUs (Intel Xeon), summing to 55 s.", "BoltzTraP2, band interpolation and Boltzmann transport, 3 runs (4 atoms, 4 bands): from 8 s (45 irreducible k-points) to 11 s (256 irreducible k-points) on 4 vCPUs (AMD EPYC), summing to 28 s.", "Together these used 5.5 vCPU-minutes."]}}